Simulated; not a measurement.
{"formula": "Ba3Y4O9", "space_group": "R32", "property": "core-level shift in X-ray photoemission", "of": {"line": "O 1s", "reference": "IrO₂, in space group 136"}, "method": {"name": "r²SCAN without spin–orbit coupling, with a core electron taken out of one atom in a supercell of 64 atoms, and the valence electrons relaxed (ΔSCF). Our own script subtracts the reference crystal's result", "program": "VASP 6.6.1, with our DFT code and pydefect 0.10.1 for a charged supercell's images", "known_error": "In our tests on 16 lines of oxides with a gap, 11 shifts were 0.4 to 1.5 eV above the measured ones, by 1.1 on average, and the others, which were Ti's and those of the narrow-gap Bi₂O₂Se, were up to 0.8 below them."}, "notes": ["The hole leaves the supercell charged. The screening part includes a correction of +0.52 eV for its periodic images, with the electrons' permittivity of 3.9 to 4.0 that our DFT code gives in r²SCAN.", "Counted from the valence band's top, as the known error's measurements of such crystals are too, a shift tells as much of that top as of the atom's charge. Counted from the Fermi level, as most spectra are, the line would lie higher by up to that top's real distance from the conduction band. The top is r²SCAN's, whose error differs between kinds of state, so a small shift between two crystals with unlike tops may be the functional's.", "The sites of O are numbered as the structure lists them, and a value without a site is the mean over its atoms.", "A positive shift is a higher binding energy than the reference's. The initial-state part is from the level's depth in the ground state, and the screening part is positive where the hole is screened less well than in the reference. Satellites, vibrations and surfaces are left out.", "The level's depth is from the crystal's own cell, and the screening part from two runs of the supercell with the same settings, with the hole and without. There the hole's atom is a species of its own, and the others may have softer PAW files.", "The reference was calculated at its measured structure.", "The remaining notes are on the crystal's structure and ground state.", "The gap in r²SCAN is typically 20 to 30% too narrow, by our tests."], "structure": {"cell": {"a": 6.096, "c": 25.438}, "sites": [["Ba", "3a", 0, 0, 0], ["Ba", "6c", 0, 0, 0.4169], ["Y", "6c", 0, 0, 0.1565], ["Y", "6c", 0, 0, 0.2819], ["O", "9d", 0.4357, 0, 0], ["O", "18f", 0.0138, 0.5694, 0.4437]], "relaxed_in": "r²SCAN", "starting_structure": "a calculated one from the Materials Project"}, "values": {"binding_energy_from_the_valence_band_top_eV": 527.31, "binding_energy_shift_eV": -2.69, "initial_state_part_eV": -4.16, "screening_part_eV": 1.47, "binding_energy_from_the_valence_band_top_by_site_eV": {"O1": 527.25, "O2": 527.33}, "binding_energy_shift_by_site_eV": {"O1": -2.75, "O2": -2.67}, "initial_state_part_by_site_eV": {"O1": -4.23, "O2": -4.13}, "screening_part_by_site_eV": {"O1": 1.49, "O2": 1.47}, "counted_from": "the valence band's top", "reference_counted_from": "the Fermi level"}, "ground_state": {"method": "r²SCAN", "program": "our DFT code", "energy_above_hull_meV_per_atom": 24, "magnetic_order": "none"}, "notes_on_the_results": {"notes": ["The remaining notes are on the crystal's structure and ground state.", "The crystal's relaxation began in space group R3 with 16 atoms in the primitive cell, and ended within 0.03 Å of the higher symmetry of space group R32."]}, "run_times": {"this_property": ["Our DFT code, r²SCAN DFPT permittivity and Born charges with their ground state (16 atoms, 32 k-points, 144-point k-mesh for the field's response in a reduced basis): 90 s on 16 vCPUs (AMD EPYC).", "pydefect, image-charge correction: 1 s on 4 vCPUs (Intel Xeon).", "Its runs, timed or not, include those on its reference."]}}